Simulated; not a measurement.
{"formula": "Bi6Ti3RuO18", "space_group": "P1", "property": "band gap", "method": {"name": "HSE06, without phonons or spin–orbit coupling", "program": "dft", "known_error": "In our one test on a magnet of a 4d or 5d metal HSE06's gap was about 2 eV wider than the measured one, and in 44 magnetic insulators of 3d metals it missed by 0.7 eV on average."}, "notes": ["The least direct gap is taken within one spin.", "Spin–orbit coupling, which is left out, may narrow or close this gap.", "In our tests on 266 insulators with bismuth, it took 0.45 eV off the gap in the median, and up to 1.7.", "HSE06's band edges were sought on its k-mesh, at points where the ground state's bands lie at or near their edges, and where its own levels pointed to a narrower gap. So a place that symmetry doesn't fix is usually taken from those bands, and is only rough.", "HSE06 with spin–orbit coupling isn't set up here for magnets.", "Coordinates of k are in the reciprocal axes of the conventional cell.", "The remaining notes are on the crystal's structure and ground state.", "Without a U, r²SCAN can turn an insulating oxide or halide with moments into a metal.", "The magnetic orders were compared without spin–orbit coupling, which is strong on Ru, and can change which is lowest.", "r²SCAN can give a metal moments that are too large, or that the real one lacks, and can choose the wrong order."], "caution": "Some of these results are doubtful; see the notes after them.", "values": {"band_gap_eV": 0.54, "gap_type": "indirect", "valence_top_at": "near k = (−0.42, 0.33, 0.58)", "conduction_bottom_at": "zone-boundary point k = (0, 0, 0.5)", "least_direct_gap_eV": 0.81, "least_direct_gap_at": "near k = (0.09, −0.25, 0.22)", "band_gap_with_spin_orbit_eV": null}, "structure": {"cell": {"a": 5.343, "b": 5.392, "c": 12.88, "alpha": 89.89, "beta": 101.98, "gamma": 90.22}, "sites": [["Bi", "1a", 0, 0, 0], ["Bi", "1a", 0.0694, 0.4859, 0.2073], ["Bi", "1a", 0.2818, 0.4958, 0.6076], ["Bi", "1a", 0.4685, 0.5082, 0.0013], ["Bi", "1a", 0.6073, 0.9983, 0.2054], ["Bi", "1a", 0.7747, 0.0061, 0.6096], ["Ti", "1a", 0.1963, 0.0403, 0.4223], ["Ti", "1a", 0.3633, 0.0483, 0.7762], ["Ti", "1a", 0.868, 0.5512, 0.7774], ["Ru", "1a", 0.6903, 0.5562, 0.4262], ["O", "1a", 0.0459, 0.0834, 0.2821], ["O", "1a", 0.0603, 0.2828, 0.7279], ["O", "1a", 0.1221, 0.7813, 0.7272], ["O", "1a", 0.2744, 0.2668, 0.1001], ["O", "1a", 0.2884, 0.7663, 0.0989], ["O", "1a", 0.3452, 0.0927, 0.5829], ["O", "1a", 0.3855, 0.044, 0.9131], ["O", "1a", 0.3937, 0.3728, 0.4111], ["O", "1a", 0.4822, 0.8611, 0.4094], ["O", "1a", 0.5563, 0.3621, 0.7569], ["O", "1a", 0.6572, 0.8622, 0.7578], ["O", "1a", 0.6908, 0.5903, 0.583], ["O", "1a", 0.69, 0.5585, 0.2824], ["O", "1a", 0.7729, 0.2703, 0.0999], ["O", "1a", 0.7873, 0.7678, 0.1009], ["O", "1a", 0.9176, 0.2953, 0.463], ["O", "1a", 0.9903, 0.7827, 0.4567], ["O", "1a", 0.9795, 0.5517, 0.9142]], "relaxed_in": "r²SCAN", "starting_structure": "a guess, made by putting other elements into another crystal's structure, and relaxing or resizing it with learned potentials"}, "ground_state": {"method": "r²SCAN", "program": "dft", "energy_above_hull_meV_per_atom": 6, "band_gap_eV": 0.0, "band_gap_with_spin_orbit_eV": 0.0, "magnetic_order": "ferromagnetic", "kind_of_order_is_decided_in_this_method": false}, "notes_on_the_results": {"notes": ["Both edges belong to the majority spin.", "HSE06 can hold up moments and open a false gap in a compound of a 4d or 5d metal that is really a metal, as many ruthenates and molybdates are.", "The structure was relaxed as a metal's, since r²SCAN leaves it no gap.", "The remaining notes are on the crystal's structure and ground state.", "The magnetic order is undecided, since the lowest states are too close to rank with confidence.", "The ground state's Fermi level lies about 1.4 eV below a gap of about 1.0 eV, with 4 holes between them for every 28 atoms."]}, "run_times": {"this_property": ["HSE06 single point with band energies, 3 runs (28 atoms, 50 k-points, spin-polarised): from 4.4 min (bands at 10 k-points) to 5.1 min (bands at 14 k-points) on 32 vCPUs (AMD EPYC), summing to 14 min.", "PBEsol+U single point, 6 runs (28 atoms, 9 k-points, spin-polarised): 31 to 37 s each on 4 vCPUs (AMD EPYC), summing to 3.5 min.", "PBEsol+U search for the lowest filling of the orbitals (28 atoms, 9 k-points, spin-polarised, light settings): 34 s on 4 vCPUs (AMD EPYC).", "HSE06 single point with band energies (28 atoms, 50 k-points, bands at 10 k-points, spin-polarised): 22 min on 32 vCPUs (AMD EPYC).", "Together these used 20 vCPU-hours."]}}